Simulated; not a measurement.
{"formula": "Zr4ZnGa", "space_group": "I422", "property": "Bader charges", "method": {"name": "r²SCAN, with Bader's analysis of an all-electron density by linearised augmented plane waves (LAPW), on the structure that was relaxed by PAW", "program": "The DFT code, after a first analysis in the DFT code", "known_error": "LAPW is used since a first analysis by PAW showed a very flat density between the atoms. There a small change of the density can create, remove or multiply the electrons outside the atoms, and the DFT code warns that even a small error or strain can change an atom's charge by over 1 e. We give no figure for LAPW's own error, and these values are for one functional, one volume and one k-mesh, and for its default basis. A larger basis can still change or remove a faint maximum."}, "notes": ["A Bader charge is not an oxidation state: in a salt it's usually smaller, and in an alloy it also counts how the atoms share the space.", "Our own script averages the atoms' charges, and gives any maximum of the density on a bond between two like atoms of a non-metal or metalloid to those atoms.", "Electrons between the atoms, as in an electride, count as an atom's unless the density has a maximum there."], "structure": {"cell": {"a": 6.923, "c": 5.042}, "sites": [["Zr", "8j", 0.1525, 0.6525, 0.25], ["Zn", "2a", 0, 0, 0], ["Ga", "2b", 0, 0, 0.5]], "relaxed_in": "r²SCAN", "starting_structure": "a calculated one from the Alexandria database"}, "values": {"mean_charges_e": {"Zr": 0.69, "Zn": -1.23, "Ga": -1.42}, "mean_basin_volumes_Å3": {"Zr": 19.6, "Zn": 19.9, "Ga": 21.9}, "electrons_outside_the_atoms_per_formula_unit": 0.1}, "ground_state": {"method": "r²SCAN", "program": "dft", "energy_above_hull_meV_per_atom": 17, "magnetic_order": "none"}, "notes_on_the_results": {"notes": ["The density has maxima away from the nuclei, whose 0.10 electrons per formula unit belong to no atom.", "Those maxima are faint: on the way to a nearby nucleus the density falls by at most 0.14%. The charges of a formula unit's atoms add up to the electrons outside the atoms, and so depend on them too.", "No other run in this record confirms LAPW's figures."]}, "run_times": {"this_property": ["r²SCAN single point with Bader charges (6 atoms, 720 k-points): 33 s on 4 vCPUs (AMD EPYC).", "r²SCAN all-electron LAPW single point with Bader charges (6 atoms, 720 k-points): 84 s on 4 vCPUs (Intel Xeon).", "Together these used 7.8 vCPU-minutes."]}}